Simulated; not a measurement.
{"formula": "SrSb3", "space_group": "C2/m", "property": "optical response and colour of a metal", "method": {"name": "r²SCAN+rVV10", "program": "dft", "known_error": "In our tests on 21 metals, its reflectance near 633 nm missed the measured one by 4 percentage points in the median, but by 19 to 28 in copper, TiN and AuAl₂, and in an earlier test by 38 in VN."}, "notes": ["The spectrum is that of independent particles, without local fields or spin–orbit coupling. The free electrons' damping isn't calculated, but taken as 0.1 eV. The transitions between bands are smeared by 0.1 eV, and their lifetimes, which would smooth peaks and dips, are left out.", "A reflectance is a flat surface's at normal incidence, and the colour is that of its mirror reflection in daylight. They and ε are means over polarisations. The film is free-standing and has that mean ε, and the sunlight is AM1.5G. The sphere is far smaller than the wavelength, and a value for a range is a mean over photon energy.", "The lowest plasmon is taken as the first energy at which ε₁ rises through zero with an ε₂ under 2, or under 5 if that zero is sharp. The strongest peak of energy loss can lie far higher. Over 8 eV ε₁ often grazes zero, so the plasmon can be many eV wide, and another zero could have counted. Its energy hasn't been tested against measurement."], "caution": "The crystal's structure or ground state is in some doubt; see the notes after the results.", "structure": {"cell": {"a": 10.275, "b": 8.473, "c": 6.367, "beta": 111.77}, "sites": [["Sr", "4i", 0.163, 0, 0.3189], ["Sb", "4i", 0.4795, 0, 0.7662], ["Sb", "8j", 0.1378, 0.2196, 0.7892]], "relaxed_in": "r²SCAN+rVV10", "starting_structure": "a calculated one, made by putting other elements into a structure from the Materials Project or the Crystallography Open Database and relaxing it with the learned potential PET-OMat"}, "values": {"unscreened_plasma_energy_of_free_electrons_eV": 2.05, "least_unscreened_plasma_energy_over_polarisations_eV": 1.31, "polarisation_of_plasmon_and_onset": "in the direction in which the crystal conducts best", "lowest_plasmon_eV": 13.67, "interband_onset_eV": null, "reflectance_percent": {"450 nm": 52, "550 nm": 50, "633 nm": 48, "650 nm": 47}, "permittivity_at_633_nm": {"ε1": 18, "ε2": 18}, "interband_ε2": {"0.5 eV": 7.9, "0.75 eV": 8.7, "1 eV": 7.6, "1.25 eV": 9.3, "1.5 eV": 13, "2 eV": 19, "3 eV": 19, "5 eV": 8.5}, "colour_CIELAB": {"L*": 76, "a*": -1, "b*": -2, "C*": 2}, "sunlight_absorbed_by_an_opaque_piece_percent": 54, "daylight_through_a_10_nm_film_percent": 19, "width_of_hyperbolic_range_eV": 0.0, "absorption_of_a_small_sphere_in_water_um2_per_um3": {"400 to 700 nm": 9.4, "700 to 1350 nm": 2.8}, "mean_interband_ε2_from_800_to_2500_nm": 9.2}, "ground_state": {"method": "r²SCAN+rVV10", "program": "dft", "energy_above_hull_meV_per_atom": 3, "magnetic_order": "none"}, "notes_on_the_results": {"notes": ["The free electrons' plasma energy is 2.05 eV (2.7 along b, 1.9 at 45° from a and 1.3 at 23° from c). The plasmon is given for light polarised in the direction in which the crystal conducts best. That polarisation's ε₁ first rises through zero at 0.50 eV, but with an ε₂ of 14 that is too damped to count as a plasmon. The lowest zero that is sharp, or has little loss, is the plasmon at 13.67 eV.", "Up to 8 eV, the mean ε₂ of the transitions between bands has a local peak of 23 at 2.4 eV. For light polarised in the direction in which the crystal conducts best, the ε₂ of the transitions between bands is already over 1 at 0.3 eV, the lowest energy that is looked at, so no onset is given. A clear window, in which it stays under 1 just above the plasmon, is looked for only where the plasmon lies under 5 eV.", "At 633 nm, by axis, ε is 14 + 13i at 26° from a, 20 + 18i along b and 21 + 24i at 48° from c. Depending on the polarisation, the reflectance runs from 42 to 52%, a contrast of 10 points.", "The absorption of a small sphere of it in water has no strong, clear peak between 0.5 and 5 eV, but rises to 62 μm² per μm³ by 5 eV. The sphere's plasmon needs ε₁ near −3.5 and a small ε₂.", "From 2.67 eV to 4.74 eV, ε₁ is negative for one polarisation and positive for another, and that is the widest of several such stretches. But to count as hyperbolic it has to be larger in size than ε₂ in both, and no such range is 0.05 eV wide. Within that stretch it comes nearest at 3.68 eV, where ε is −5.5 + 12i at 43° from c and 3.6 + 11i at 21° from a.", "The remaining notes are on the crystal's structure and ground state.", "Learned potentials relaxed some other structures of this formula and put them higher, and DFT didn't calculate them, so one may still be lower."]}, "run_times": {"this_property": ["r²SCAN+rVV10 single point with independent-particle optics (8 atoms, 245 k-points, 136 bands, k·p interpolation between the k-points): 41 s on 16 vCPUs (AMD EPYC)."]}}